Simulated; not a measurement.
{"series": "Capture at the (+2/+1) level of As_Si in silicon, alone and with a neighbouring defect", "what_changes": "the neighbour", "about": "These values are gathered from the members' own records, and the series may have further members that aren't given here. A pair of members is compared in the methods that have both. The methods disagree on it if two put it in opposite orders, each by more than any stated margin, and it's otherwise too close to tell if one is within that margin. Signs are counted likewise. A percentage is null where the mean size is within the margin. Agreement between methods doesn't show that they're right.", "quantities": [{"quantity": "the level above the valence band, in eV", "methods_and_checks": ["DFT, in supercells of 120 to 224 sites, with the screened hybrid HSE06, r²SCAN with 1/ε∞ of exact exchange (DD-r²SCAN), the middle-range hybrid HISS and plain r²SCAN. Each has its own band edges and its own curves, along the line between the two charges' minima. A small v is a vacancy. HSE06's levels passed their lab check, missing 55 measured ones, mostly in Si, Ge and GaN, by 0.13 eV on average (10% of the gap), while HISS's and r²SCAN's failed it. HSE06's differences within a host missed by 0.14 eV, nearly their own mean size, its only three in oxides were about 0.4 eV too shallow, and no gate oxide or silicon nitride was checked."], "members": [{"member": "As_Si–N_i", "note": "+1 is never the stable charge. Its own record has further notes. It's outside the gap in r²SCAN.", "HSE06": 0.23, "DD-r²SCAN": 0.15, "HISS": 0.38, "r²SCAN": -0.03}, {"member": "As_Si–F_i", "note": "+1 is never the stable charge. Its own record has further notes.", "HSE06": 0.7, "DD-r²SCAN": 0.64, "HISS": 0.95}, {"member": "As_Si–Cl_i", "note": "+1 is never the stable charge. Its own record has further notes.", "HISS": 0.84, "r²SCAN": 0.32}, {"member": "As_Si–As_Si", "note": "Its own record has further notes.", "DD-r²SCAN": 0.46}, {"member": "As_Si–Sb_Si", "note": "Its own record has further notes.", "HSE06": 0.78, "DD-r²SCAN": 0.71, "HISS": 1.02, "r²SCAN": 0.46}, {"member": "As_Si–Te_Si", "note": "Its own record has further notes. In As_Si–Te_Si(+1), As has left its site. It's outside the gap in r²SCAN.", "HSE06": 0.07, "DD-r²SCAN": 0.09, "HISS": 0.29}]}, {"quantity": "the mean of the two charges' relaxation energies, in eV", "methods_and_checks": ["DFT, in supercells of 120 to 224 sites, with the screened hybrid HSE06, r²SCAN with 1/ε∞ of exact exchange (DD-r²SCAN), the middle-range hybrid HISS and plain r²SCAN. Each has its own band edges and its own curves, along the line between the two charges' minima. A small v is a vacancy. These missed their lab check: 20 in HSE06, mostly in GaN, were too large by 0.17 eV on average (53% of their mean), as an offset and not a factor, though changes within a host were good to 28%."], "members": [{"member": "As_Si–N_i", "note": "+1 is never the stable charge. Its own record has further notes.", "HISS": 0.14}, {"member": "As_Si–F_i", "note": "+1 is never the stable charge. Its own record has further notes. r²SCAN's rests on an extended curve.", "HSE06": 0.18, "DD-r²SCAN": 0.17, "HISS": 0.21}, {"member": "As_Si–Cl_i", "note": "+1 is never the stable charge. Its own record has further notes.", "DD-r²SCAN": 0.21, "HISS": 0.26, "r²SCAN": 0.17}, {"member": "As_Si–As_Si", "note": "Its own record has further notes.", "DD-r²SCAN": 0.21, "HISS": 0.26, "r²SCAN": 0.16}, {"member": "As_Si–Sb_Si", "note": "Its own record has further notes.", "HSE06": 0.07, "DD-r²SCAN": 0.08, "r²SCAN": 0.03}, {"member": "As_Si–Te_Si", "note": "Its own record has further notes. In As_Si–Te_Si(+1), As has left its site. r²SCAN's rests on an extended curve.", "DD-r²SCAN": 0.34, "r²SCAN": 0.31}]}, {"quantity": "the classical barrier to capturing an electron, in eV, where the level is in the gap and the curves give one under 2.5", "methods_and_checks": ["DFT, in supercells of 120 to 224 sites, with the screened hybrid HSE06, r²SCAN with 1/ε∞ of exact exchange (DD-r²SCAN), the middle-range hybrid HISS and plain r²SCAN. Each has its own band edges and its own curves, along the line between the two charges' minima. A small v is a vacancy. These missed their lab check: half of 16 in HSE06 were 0.12 to 2.3 eV where the measured activation energy is under 0.09, so a high one doesn't show that the real capture is slow."], "members": [{"member": "As_Si–N_i", "note": "+1 is never the stable charge. Its own record has further notes. HSE06's is not found, as the level stops moving."}, {"member": "As_Si–F_i", "note": "+1 is never the stable charge. Its own record has further notes. HSE06's is 0.4 to 0.9, by where the extension begins."}, {"member": "As_Si–Cl_i", "note": "+1 is never the stable charge. Its own record has further notes. HSE06's is 0.3 to 0.6, by where the extension begins."}, {"member": "As_Si–As_Si", "note": "Its own record has further notes. HSE06's, DD-r²SCAN's and HISS's rest on an extended curve."}, {"member": "As_Si–Sb_Si", "note": "Its own record has further notes. HSE06's is 0.9 to 1.5, by where the extension begins. r²SCAN's rests on an extended curve."}, {"member": "As_Si–Te_Si", "note": "Its own record has further notes. In As_Si–Te_Si(+1), As has left its site. HSE06's is not found, as the level stops moving."}]}, {"quantity": "the classical barrier to capturing a hole, in eV, where the level is in the gap and the curves give one under 2.5", "methods_and_checks": ["DFT, in supercells of 120 to 224 sites, with the screened hybrid HSE06, r²SCAN with 1/ε∞ of exact exchange (DD-r²SCAN), the middle-range hybrid HISS and plain r²SCAN. Each has its own band edges and its own curves, along the line between the two charges' minima. A small v is a vacancy. These missed their lab check: half of 16 in HSE06 were 0.12 to 2.3 eV where the measured activation energy is under 0.09, so a high one doesn't show that the real capture is slow."], "members": [{"member": "As_Si–N_i", "note": "+1 is never the stable charge. Its own record has further notes.", "HSE06": 0.01, "DD-r²SCAN": 0.0, "HISS": 0.08}, {"member": "As_Si–F_i", "note": "+1 is never the stable charge. Its own record has further notes.", "r²SCAN": 0.04}, {"member": "As_Si–Cl_i", "note": "+1 is never the stable charge. Its own record has further notes. HSE06's, DD-r²SCAN's and r²SCAN's rest on an extended curve.", "HSE06": 0.08, "DD-r²SCAN": 0.06, "r²SCAN": 0.01}, {"member": "As_Si–As_Si", "note": "Its own record has further notes. r²SCAN's rests on an extended curve.", "DD-r²SCAN": 0.06, "r²SCAN": 0.01}, {"member": "As_Si–Sb_Si", "note": "Its own record has further notes."}, {"member": "As_Si–Te_Si", "note": "Its own record has further notes. In As_Si–Te_Si(+1), As has left its site.", "HSE06": 0.09, "DD-r²SCAN": 0.07, "HISS": 0.02}]}]}